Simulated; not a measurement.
{"material": "Ir(001) on MgF₂(100) (rutile structure)", "family": "metal films on oxides and halides", "design": {"metal": "Ir(001)", "substrate": "MgF2(100)"}, "interface": "Ir(001) on MgF₂(100) (rutile structure)", "metal_structure": "fcc", "model": "A clean film on a clean face, at 0 K. It is strained to a common cell with at least six of its atoms to a layer, and never to a smaller one or a multiple of that, even where the two lattices match, so it usually meets the face at many different sites. The work of adhesion is the work to part them, or twice the metal's surface energy if that is less. The contact angle follows from it by the Young–Dupré equation.", "method": "r²SCAN+rVV10 with PAW at 450 eV, in the DFT code. The learned potential PET-MAD searched for the face's reconstruction and the film's placing, and DFT relaxed the lowest that it found, with the ceramic's lower half held and the film's outer layers rigid. There is no dipole correction. Each material's crystal and surface energy, and an insulator's band edges, were calculated once beforehand, and aren't among this design's timed runs.", "check_against_measurements": {"summary": "The work of adhesion was compared with published wetting, mostly read at second hand (Harding 1970, Ogino 1973, Li 1992, Gladkikh 2015, and others). Nearly all is of liquid drops, whose works were divided by 0.78, the median ratio of the liquids' measured tensions to the calculated surface energies. On 46 pairs, changes were 0.73 J/m² off, against 0.84 for predicting none, but changes of substrate alone were no better than predicting none, and Fe, Co and Ni on silica came out about 1 J/m² too low. So the least change is supported only for a change of metal. A single contact angle, fitted to all pairs, does better, at 0.60. Pairs that reacted in the laboratory were left out, though some are allowed here, such as Ti on MgO. The angle was not scored, and the height and the barrier are unchecked. Three pairs that were found later, on Y₂O₃ and BaTiO₃, were missed by 0.4 to 0.6 J/m², and leave those figures nearly as they are. Only 16 of the listed crystals were compared, so the rest are unchecked, as are films of Sb, Bi and compounds.", "properties": {"work of adhesion": {"bar": "missed, with an error in a change of 0.73 J/m² where at most 0.45 was allowed, and 73% of signs right where 80% were needed", "least_change_taken_as_resolved": "0.8 J/m²"}}, "failed": {"a work of adhesion's change between two substrates": "an error in a change of 0.68 J/m², against a bar of 0.45 and 0.60 for predicting no change"}}, "work_of_adhesion_J_per_m2": 0.44, "work_to_part_J_per_m2": 0.44, "work_to_part_before_sides_relax_J_per_m2": 0.58, "work_to_part_by_PET_MAD_J_per_m2": -0.0, "given_back_as_sides_relax_J_per_m2": {"film": 0.03, "ceramic": 0.11}, "contact_angle_degrees": 151, "metal_surface_energy_J_per_m2": 3.55, "ceramic_surface_energy_mean_of_both_faces_J_per_m2": 1.01, "first_layer_above_highest_ceramic_atom_angstrom": 2.24, "first_layer_to_nearest_ceramic_atom": {"Ir–F": {"least_angstrom": 2.36, "mean_angstrom": 2.82, "film_atoms": 11, "film_atoms_near_the_least": 4, "near_means_within_angstrom": 0.35}, "Ir–Mg": {"least_angstrom": 3.25, "mean_angstrom": 3.52, "film_atoms": 11, "film_atoms_near_the_least": 7, "near_means_within_angstrom": 0.35}}, "in_the_top_angstrom_of_a_cell_of_the_bare_face": "1 F and 1 Mg", "area_angstrom2": 83.9, "film_principal_strains": [0.0474, -0.009], "angle_as_laid_between_film_shortest_in_plane_bond_and_face_shortest_repeat_degrees": 26.8, "k_mesh": [4, 2, 1], "electron_barrier_with_HSE06_edges_eV": 3.43, "ceramic_HSE06_gap_on_its_mesh_eV": 9.54, "barrier_range_over_the_middle_atoms_eV": 0.27, "barrier_definition": "The bulk's HSE06 conduction edge, lined up on the electrostatic potential at the slab's middle atoms, less the slab's r²SCAN+rVV10 Fermi level. The range is the span of those atoms' line-ups. That span is between single sites of a thin, relaxed slab, and isn't the mean's error. In 173 test designs the innermost atoms alone moved the mean by at most about 0.25 eV.", "bulk_HSE06_and_r2SCAN_edges_seconds_on_16_CPUs": 7, "structure_relaxed_by_PET_MAD": {"cell_angstrom": [[0.0, -6.076, 0.0], [13.813, -3.038, 0.0], [0.0, 0.0, 27.955]], "elements": ["F", "F", "F", "F", "F", "F", "Mg", "Mg", "Mg", "Mg", "Mg", "Mg", "F", "F", "F", "F", "F", "F", "F", "F", "F", "F", "F", "F", "Mg", "Mg", "Mg", "Mg", "Mg", "Mg", "F", "F", "F", "F", "F", "F", "F", "F", "F", "F", "F", "F", "Mg", "Mg", "Mg", "Mg", "Mg", "Mg", "F", "F", "F", "F", "F", "F", "F", "F", "F", "F", "F", "F", "Mg", "Mg", "Mg", "Mg", "Mg", "Mg", "F", "F", "F", "F", "F", "F", "Ir", "Ir", "Ir", "Ir", "Ir", "Ir", "Ir", "Ir", "Ir", "Ir", "Ir", "Ir", "Ir", "Ir", "Ir", "Ir", "Ir", "Ir", "Ir", "Ir", "Ir", "Ir", "Ir", "Ir", "Ir", "Ir", "Ir", "Ir", "Ir", "Ir", "Ir", "Ir", "Ir", "Ir", "Ir", "Ir", "Ir", "Ir", "Ir", "Ir", "Ir", "Ir", "Ir", "Ir"], "positions_angstrom": [[6.231, -6.079, 5.5], [1.627, -6.079, 5.5], [6.231, -3.041, 5.5], [1.627, -3.041, 5.5], [10.836, -6.079, 5.5], [10.836, -3.041, 5.5], [6.842, -4.56, 6.459], [2.238, -4.56, 6.459], [6.842, -1.522, 6.459], [2.238, -1.522, 6.459], [11.446, -4.56, 6.459], [11.446, -7.598, 6.459], [7.91, -6.078, 7.314], [3.306, -6.078, 7.314], [7.91, -3.04, 7.314], [3.306, -3.04, 7.314], [12.515, -6.078, 7.314], [12.515, -3.04, 7.314], [5.547, -4.559, 7.907], [0.943, -4.559, 7.907], [5.547, -1.52, 7.907], [0.943, -1.52, 7.907], [10.152, -4.559, 7.907], [10.152, -7.597, 7.907], [9.21, -6.077, 8.783], [4.606, -6.077, 8.783], [9.21, -3.039, 8.783], [4.606, -3.039, 8.783], [0.001, -3.039, 8.783], [0.001, -0.001, 8.783], [8.3, -4.557, 9.692], [3.696, -4.557, 9.692], [8.3, -7.596, 9.692], [3.696, -1.519, 9.692], [12.904, -4.557, 9.692], [12.904, -7.596, 9.692], [5.974, -6.078, 10.257], [1.369, -6.071, 10.257], [5.973, -3.039, 10.263], [1.369, -3.03, 10.252], [10.572, -6.078, 10.237], [10.575, -3.048, 10.23], [6.928, -4.56, 11.117], [2.318, -4.548, 11.114], [6.923, -1.522, 11.113], [2.322, -1.508, 11.12], [11.541, -4.562, 11.087], [11.535, -7.599, 11.077], [7.893, -6.092, 11.977], [3.303, -6.058, 11.983], [7.89, -3.039, 12.004], [3.303, -3.031, 11.954], [12.506, -6.084, 11.926], [12.51, -3.035, 11.901], [5.66, -4.545, 12.663], [1.061, -4.539, 12.665], [5.665, -1.493, 12.683], [1.065, -1.508, 12.665], [10.272, -4.582, 12.61], [10.259, -7.637, 12.583], [9.233, -6.117, 13.37], [4.569, -6.049, 13.476], [9.225, -3.09, 13.426], [4.573, -3.005, 13.411], [13.745, -6.056, 13.437], [13.751, -3.017, 13.384], [8.467, -4.633, 14.313], [3.841, -4.498, 14.352], [8.606, -7.626, 14.395], [3.739, -1.51, 14.294], [12.911, -4.518, 14.198], [12.92, -7.59, 14.231], [13.105, -9.149, 16.837], [11.84, -6.604, 16.817], [10.596, -10.227, 16.835], [16.833, -10.492, 16.783], [15.575, -8.03, 16.83], [14.363, -11.656, 16.831], [20.604, -11.879, 16.839], [19.39, -9.416, 16.836], [18.145, -13.001, 16.808], [23.181, -10.821, 16.79], [21.865, -14.376, 16.814], [12.475, -10.925, 18.644], [11.177, -8.416, 18.625], [9.961, -5.958, 18.628], [16.234, -12.306, 18.63], [15.003, -9.835, 18.633], [13.712, -7.356, 18.641], [19.995, -13.686, 18.643], [18.726, -11.223, 18.629], [17.487, -8.729, 18.633], [22.509, -12.585, 18.64], [21.271, -10.079, 18.634], [13.092, -9.133, 20.538], [11.836, -6.647, 20.538], [10.58, -10.238, 20.538], [16.859, -10.514, 20.538], [15.603, -8.028, 20.538], [14.348, -11.619, 20.538], [20.626, -11.895, 20.538], [19.37, -9.409, 20.538], [18.115, -13.0, 20.538], [23.138, -10.79, 20.538], [21.882, -14.381, 20.538], [12.464, -10.928, 22.455], [11.208, -8.442, 22.455], [9.953, -5.956, 22.455], [16.231, -12.309, 22.455], [14.975, -9.823, 22.455], [13.72, -7.338, 22.455], [19.998, -13.69, 22.455], [18.743, -11.204, 22.455], [17.487, -8.718, 22.455], [22.51, -12.585, 22.455], [21.254, -10.1, 22.455]]}, "structure_relaxed_by_DFT": {"cell_angstrom": [[0.0, -6.076, 0.0], [13.813, -3.038, 0.0], [0.0, 0.0, 27.955]], "elements": ["F", "F", "F", "F", "F", "F", "Mg", "Mg", "Mg", "Mg", "Mg", "Mg", "F", "F", "F", "F", "F", "F", "F", "F", "F", "F", "F", "F", "Mg", "Mg", "Mg", "Mg", "Mg", "Mg", "F", "F", "F", "F", "F", "F", "F", "F", "F", "F", "F", "F", "Mg", "Mg", "Mg", "Mg", "Mg", "Mg", "F", "F", "F", "F", "F", "F", "F", "F", "F", "F", "F", "F", "Mg", "Mg", "Mg", "Mg", "Mg", "Mg", "F", "F", "F", "F", "F", "F", "Ir", "Ir", "Ir", "Ir", "Ir", "Ir", "Ir", "Ir", "Ir", "Ir", "Ir", "Ir", "Ir", "Ir", "Ir", "Ir", "Ir", "Ir", "Ir", "Ir", "Ir", "Ir", "Ir", "Ir", "Ir", "Ir", "Ir", "Ir", "Ir", "Ir", "Ir", "Ir", "Ir", "Ir", "Ir", "Ir", "Ir", "Ir", "Ir", "Ir", "Ir", "Ir", "Ir", "Ir"], "positions_angstrom": [[6.231, -6.079, 5.5], [1.627, -6.079, 5.5], [6.231, -3.041, 5.5], [1.627, -3.041, 5.5], [10.836, -6.079, 5.5], [10.836, -3.041, 5.5], [6.842, -4.56, 6.459], [2.238, -4.56, 6.459], [6.842, -1.522, 6.459], [2.238, -1.522, 6.459], [11.446, -4.56, 6.459], [11.446, -7.598, 6.459], [7.91, -6.078, 7.314], [3.306, -6.078, 7.314], [7.91, -3.04, 7.314], [3.306, -3.04, 7.314], [12.515, -6.078, 7.314], [12.515, -3.04, 7.314], [5.547, -4.559, 7.907], [0.943, -4.559, 7.907], [5.547, -1.52, 7.907], [0.943, -1.52, 7.907], [10.152, -4.559, 7.907], [10.152, -7.597, 7.907], [9.21, -6.077, 8.783], [4.606, -6.077, 8.783], [9.21, -3.039, 8.783], [4.606, -3.039, 8.783], [0.001, -3.039, 8.783], [0.001, -0.001, 8.783], [8.3, -4.557, 9.692], [3.696, -4.557, 9.692], [8.3, -7.596, 9.692], [3.696, -1.519, 9.692], [12.904, -4.557, 9.692], [12.904, -7.596, 9.692], [5.976, -6.078, 10.247], [1.38, -6.062, 10.243], [5.975, -3.042, 10.257], [1.378, -3.026, 10.238], [10.572, -6.081, 10.231], [10.575, -3.048, 10.22], [6.921, -4.566, 11.138], [2.321, -4.54, 11.132], [6.917, -1.526, 11.127], [2.322, -1.499, 11.135], [11.54, -4.561, 11.098], [11.537, -7.601, 11.096], [7.897, -6.1, 11.959], [3.303, -6.048, 11.99], [7.881, -3.043, 12.004], [3.311, -3.018, 11.944], [12.502, -6.078, 11.912], [12.515, -3.038, 11.881], [5.64, -4.537, 12.67], [1.039, -4.524, 12.654], [5.636, -1.474, 12.681], [1.042, -1.499, 12.645], [10.25, -4.595, 12.607], [10.242, -7.659, 12.584], [9.244, -6.138, 13.365], [4.563, -6.032, 13.517], [9.221, -3.119, 13.446], [4.582, -2.982, 13.418], [13.74, -6.046, 13.445], [13.751, -3.002, 13.387], [8.349, -4.678, 14.25], [3.717, -4.457, 14.294], [8.503, -7.639, 14.341], [3.62, -1.5, 14.26], [12.841, -4.498, 14.145], [12.798, -7.579, 14.144], [13.078, -9.167, 16.61], [11.798, -6.631, 16.577], [10.566, -10.24, 16.602], [16.794, -10.507, 16.529], [15.526, -8.054, 16.593], [14.334, -11.673, 16.605], [20.556, -11.902, 16.607], [19.366, -9.426, 16.611], [18.142, -13.048, 16.565], [23.165, -10.847, 16.546], [21.826, -14.374, 16.564], [12.442, -10.955, 18.387], [11.136, -8.436, 18.372], [9.931, -5.977, 18.367], [16.212, -12.33, 18.367], [14.988, -9.86, 18.375], [13.692, -7.371, 18.388], [19.964, -13.706, 18.392], [18.695, -11.24, 18.369], [17.457, -8.756, 18.378], [22.482, -12.594, 18.386], [21.251, -10.1, 18.371], [13.067, -9.154, 20.282], [11.811, -6.668, 20.282], [10.555, -10.258, 20.282], [16.834, -10.535, 20.282], [15.578, -8.049, 20.282], [14.322, -11.64, 20.282], [20.601, -11.916, 20.282], [19.345, -9.43, 20.282], [18.09, -13.02, 20.282], [23.112, -10.811, 20.282], [21.857, -14.402, 20.282], [12.439, -10.949, 22.2], [11.183, -8.463, 22.2], [9.928, -5.977, 22.2], [16.206, -12.33, 22.2], [14.95, -9.844, 22.2], [13.695, -7.358, 22.2], [19.973, -13.711, 22.2], [18.718, -11.225, 22.2], [17.462, -8.739, 22.2], [22.485, -12.606, 22.2], [21.229, -10.12, 22.2]]}, "run_times": ["search of a film's placings with PET-MAD (116 atoms): 46 s on 16 vCPUs (AMD EPYC).", "r²SCAN+rVV10 relaxation of a slab, 5 runs (44 to 116 atoms): 29 to 249 s each on 16 vCPUs (AMD EPYC).", "r²SCAN+rVV10 levels of a slab (116 atoms): 87 s on 16 vCPUs (Intel Xeon)."]}